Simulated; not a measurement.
{"material": "amorphous Al₈₀B₁₃Ca₇ oxide", "family": "silicate glasses and oxynitrides", "design": {"base": "Al", "second": "Ca", "second_percent": 7, "third": "B", "third_percent": 13, "fourth": null, "fourth_percent": 0, "nitrogen": 0}, "nominal_atomic_percent": {"Al": 32.45, "B": 5.27, "Ca": 2.84, "O": 59.43}, "method": "One cell of this glass, which learned potentials quenched from the melt and DFT then relaxed. One cell's values scatter about the glass's. Springs kept the hot anions from pairing. So fast a quench leaves more disorder than a real glass has, and the composition may really crystallise or unmix. VASP then calculated the cells in r²SCAN+rVV10 at one k-point, without spin. A cell counts as relaxed if no force is over 0.15 eV/Å. A learned potential proposes how the ions follow a strain or a field, and directions in which it slides are pinned. That can leave one cell's modulus a fifth too high. The moduli are Voigt's averages, an upper bound. Neighbours are counted within 1.32 times the cation's usual distance to its three nearest anions, and their means are over the cations. The mean bond length averages each kind of bond's median. The formation energy is from the elements' crystals and molecules, whose runs had their own cutoff and k-meshes, with no correction. The electrons' responses are plain r²SCAN's. The spectrum is of independent electrons on a finer mesh, with the empty bands raised by HSE06's shift. Tauc's line is fitted where α is 30,000 to 200,000 per cm, and no gap is given where it ends well below the cells' lowest transitions. The index is at 633 nm, from ε∞ in a finite field, with that spectrum's dispersion.", "check_against_measurements": {"summary": "Against measurements on dense films and bulk glasses of oxides and oxynitrides, this method's mean error, and its root-mean-square error in a change, were: density 1% low and 5% (45 cases); Young's modulus 18% low and 21% (29 cases); index 1% high and 3% (34 cases); dielectric constant κ 3% low and 37% (76 cases); Tauc gap 13% low and 23% (31 cases, and 1 with no value). Over amorphous materials of all sorts, they were 1% high and 2% for 50 bond lengths, and 1% high and 13% for 53 coordination numbers. No formation energy or thermal conductivity was compared.", "properties": {"density": {"bar": "met", "least_change_taken_as_resolved": "12%"}, "Young's modulus": {"bar": "missed, with an error in a change of 21% (23% among films), against a bar of 11% and 64% for predicting no change", "least_change_taken_as_resolved": "26%"}, "refractive index": {"bar": "missed, with an error in a change of 4.1% among films, against a bar of 3.5% and 19% for predicting no change", "least_change_taken_as_resolved": "7%"}, "dielectric constant κ": {"bar": "missed, with an error in a change of 37% (45% among films), against a bar of 15% and 90% for predicting no change", "least_change_taken_as_resolved": "57%"}, "Tauc gap": {"bar": "missed, with an error in a change of 23%, against a bar of 9% and 39% for predicting no change", "least_change_taken_as_resolved": "26%"}, "mean bond length": {"bar": "missed, with an error in a change of 2.7% among films, against a bar of 2% and 22% for predicting no change", "least_change_taken_as_resolved": "4%"}, "mean coordination number": {"bar": "missed, with an error in a change of 13% (15% among films), against a bar of 10% and 69% for predicting no change", "least_change_taken_as_resolved": "17%"}}}, "atoms_in_the_cell": {"Al": 33, "B": 5, "Ca": 3, "O": 60}, "density_g_per_cm3": 2.949, "youngs_modulus_gpa": 127.16, "mean_coordination": 4.463, "mean_bond_length_angstrom": 1.824, "formation_energy_ev_per_atom": -3.155, "static_dielectric_constant": 7.759, "refractive_index": 1.646, "tauc_gap_ev": 5.905, "bulk_modulus_gpa": 88.935, "shear_modulus_gpa": 50.392, "electronic_dielectric_constant": 2.671, "hse06_gap_between_levels_at_gamma_ev": 5.727, "failures": [], "structure_from_the_learned_potential": {"cubic_cell_side_angstrom": 10.448, "positions_angstrom": {"Al": [[2.127, 0.937, 3.189], [0.61, 3.295, 4.386], [0.203, 2.471, 6.85], [10.261, 5.649, 3.23], [8.777, 4.428, 8.039], [3.113, 10.31, 0.301], [5.391, 6.916, 3.42], [9.702, 0.662, 4.015], [2.497, 7.17, 9.975], [4.197, 1.368, 7.972], [7.474, 3.183, 0.297], [2.995, 7.584, 2.209], [6.378, 6.347, 6.323], [2.911, 4.065, 9.379], [5.217, 8.599, 8.089], [7.516, 8.968, 4.707], [5.871, 9.267, 1.914], [0.831, 5.651, 7.705], [0.808, 8.841, 0.908], [4.899, 1.489, 1.629], [9.867, 6.341, 0.044], [4.878, 5.81, 0.779], [0.273, 8.597, 3.971], [2.753, 5.718, 4.768], [3.813, 6.47, 7.485], [8.17, 3.31, 3.267], [6.401, 0.289, 9.894], [5.678, 4.111, 8.673], [1.667, 0.11, 8.42], [5.369, 4.138, 3.731], [6.765, 1.227, 3.862], [9.047, 6.714, 5.946], [3.351, 3.244, 6.134]], "B": [[3.416, 0.721, 5.741], [7.04, 7.333, 9.831], [0.813, 8.331, 6.783], [8.444, 8.777, 0.647], [8.651, 1.787, 8.958]], "Ca": [[6.98, 1.349, 6.925], [0.55, 1.9, 0.503], [2.708, 4.041, 2.084]], "O": [[10.045, 5.617, 1.561], [7.344, 4.253, 9.266], [0.594, 1.436, 8.165], [7.608, 7.735, 5.931], [0.677, 10.384, 3.224], [9.152, 9.466, 4.328], [2.712, 8.629, 0.713], [6.045, 5.774, 4.67], [6.238, 1.877, 0.39], [8.4, 7.533, 10.382], [3.871, 4.304, 4.823], [8.421, 1.521, 3.141], [4.378, 1.758, 5.997], [8.011, 5.471, 6.774], [5.62, 2.443, 8.232], [7.236, 9.459, 0.677], [6.252, 6.552, 0.088], [4.559, 4.486, 10.02], [7.616, 3.94, 1.799], [3.153, 0.805, 9.286], [5.76, 0.405, 2.747], [10.011, 1.876, 5.257], [3.53, 6.952, 3.833], [2.427, 5.989, 6.456], [9.782, 6.923, 4.325], [3.095, 0.934, 1.71], [2.967, 0.278, 6.947], [1.697, 2.902, 5.745], [3.823, 7.694, 8.842], [4.943, 10.204, 0.493], [10.422, 4.27, 6.978], [4.999, 7.611, 6.621], [6.7, 2.982, 4.301], [1.237, 7.96, 2.572], [7.913, 0.647, 8.903], [5.213, 5.384, 2.427], [2.299, 5.688, 8.824], [1.208, 10.296, 10.358], [1.246, 2.46, 2.97], [1.947, 3.446, 0.154], [3.09, 0.404, 4.501], [8.957, 2.355, 10.169], [6.916, 0.102, 5.163], [9.899, 5.413, 9.028], [1.214, 8.923, 7.917], [5.235, 5.318, 7.456], [9.529, 4.157, 3.928], [0.011, 7.112, 6.985], [4.755, 7.908, 1.972], [3.25, 3.204, 7.89], [1.403, 5.023, 3.859], [9.543, 9.159, 1.248], [8.779, 2.57, 7.777], [3.107, 6.193, 0.962], [5.456, 10.342, 8.27], [6.624, 8.303, 3.358], [6.744, 8.016, 8.729], [0.756, 7.435, 10.247], [1.067, 8.706, 5.528], [4.624, 2.913, 2.604]]}}, "structure_relaxed_by_dft": {"cubic_cell_side_angstrom": 10.446, "positions_angstrom": {"Al": [[2.129, 0.938, 3.188], [0.613, 3.304, 4.39], [0.193, 2.468, 6.846], [10.256, 5.655, 3.235], [8.776, 4.425, 8.032], [3.115, 10.31, 0.301], [5.39, 6.918, 3.418], [9.692, 0.668, 4.008], [2.497, 7.167, 9.971], [4.198, 1.372, 7.971], [7.478, 3.189, 0.299], [2.994, 7.584, 2.209], [6.378, 6.349, 6.32], [2.906, 4.059, 9.379], [5.213, 8.594, 8.075], [7.517, 8.968, 4.703], [5.87, 9.268, 1.908], [0.836, 5.647, 7.7], [0.81, 8.839, 0.909], [4.901, 1.488, 1.625], [9.862, 6.338, 0.035], [4.877, 5.8, 0.774], [0.275, 8.607, 3.971], [2.747, 5.725, 4.768], [3.811, 6.464, 7.479], [8.166, 3.319, 3.273], [6.399, 0.296, 9.892], [5.682, 4.106, 8.669], [1.669, 0.114, 8.428], [5.368, 4.149, 3.741], [6.747, 1.236, 3.866], [9.049, 6.719, 5.955], [3.349, 3.24, 6.132]], "B": [[3.411, 0.71, 5.74], [7.038, 7.314, 9.82], [0.823, 8.339, 6.789], [8.443, 8.766, 0.635], [8.666, 1.78, 8.956]], "Ca": [[6.985, 1.346, 6.924], [0.546, 1.902, 0.521], [2.726, 4.035, 2.089]], "O": [[10.023, 5.646, 1.569], [7.347, 4.249, 9.264], [0.579, 1.427, 8.162], [7.607, 7.735, 5.926], [0.675, 10.39, 3.225], [9.151, 9.47, 4.323], [2.71, 8.628, 0.709], [6.041, 5.77, 4.666], [6.241, 1.884, 0.39], [8.402, 7.522, 10.363], [3.862, 4.306, 4.825], [8.407, 1.529, 3.142], [4.379, 1.755, 6.007], [8.008, 5.475, 6.778], [5.625, 2.436, 8.234], [7.229, 9.446, 0.661], [6.251, 6.546, 0.097], [4.558, 4.473, 10.018], [7.613, 3.945, 1.804], [3.157, 0.812, 9.287], [5.764, 0.403, 2.742], [10.003, 1.879, 5.25], [3.529, 6.954, 3.834], [2.417, 5.991, 6.457], [9.786, 6.931, 4.334], [3.101, 0.932, 1.717], [2.961, 0.276, 6.952], [1.699, 2.891, 5.742], [3.823, 7.685, 8.837], [4.944, 10.214, 0.495], [10.422, 4.27, 6.961], [4.991, 7.604, 6.611], [6.697, 2.993, 4.308], [1.242, 7.97, 2.576], [7.915, 0.645, 8.904], [5.196, 5.383, 2.428], [2.3, 5.681, 8.825], [1.21, 10.299, 10.363], [1.253, 2.466, 2.973], [1.951, 3.445, 0.167], [3.094, 0.399, 4.495], [8.96, 2.358, 10.172], [6.911, 0.103, 5.159], [9.906, 5.395, 9.028], [1.235, 8.919, 7.929], [5.238, 5.315, 7.455], [9.529, 4.16, 3.929], [0.016, 7.113, 6.991], [4.748, 7.918, 1.976], [3.248, 3.204, 7.889], [1.399, 5.027, 3.861], [9.541, 9.148, 1.246], [8.783, 2.574, 7.775], [3.109, 6.194, 0.958], [5.456, 10.336, 8.269], [6.627, 8.299, 3.353], [6.734, 7.985, 8.708], [0.756, 7.43, 10.246], [1.062, 8.721, 5.532], [4.632, 2.903, 2.618]]}}, "run_times": ["melt and quench on the learned potential PET-MAD-S 1.6 (with VASP's single points, to correct its pressure), 6 runs (99 to 101 atoms): 5,786 to 6,573 s each on 4 vCPUs (AMD EPYC).", "r²SCAN+rVV10 relaxation in VASP, 6 runs (99 to 101 atoms): 231 to 392 s each on 16 vCPUs (AMD EPYC, Intel Xeon).", "r²SCAN response to a field in VASP, 4 runs (101 atoms): 1,016 to 1,259 s each on 16 vCPUs (AMD EPYC).", "r²SCAN+rVV10 force constants in VASP, 4 runs (101 atoms): 493 to 811 s each on 16 vCPUs (AMD EPYC, Intel Xeon).", "r²SCAN+rVV10 elastic constants in VASP, 6 runs (99 to 101 atoms): 692 to 1,390 s each on 16 vCPUs (AMD EPYC, Intel Xeon).", "HSE06 levels in VASP, 4 runs (101 atoms): 96 to 185 s each on 16 vCPUs (AMD EPYC, Intel Xeon).", "r²SCAN optical spectrum in VASP, 4 runs (101 atoms): 409 to 572 s each on 16 vCPUs (AMD EPYC)."]}